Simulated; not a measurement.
{"material": "amorphous Si₁₇Te₈₃", "nominal_atomic_percent": {"Si": 17.0, "Te": 83.0}, "how_its_cells_were_made": "A learned potential (a NEP) cooled 6 melts of about 100 atoms (starting temperature 1200 K) at 0.7 K/ps, under 0.3 GPa, and another, PET-MAD, annealed them. VASP, in r²SCAN+rVV10 without spin, then relaxed each glass's atoms and volume at 0 K. The melts were cooled under a load, which was chosen to bring six trial glasses near their measured densities. So fast a quench leaves more disorder than a real glass has, and the composition may really crystallise or unmix.", "cell": "Number 4 of 6. One cell's values scatter about the glass's.", "atoms_in_the_cell": {"Si": 17, "Te": 83}, "structure": {"method": "A learned potential's quench, last relaxed in r²SCAN+rVV10 by our DFT code.", "cubic_cell_side_angstrom": 15.439, "positions_angstrom": {"Si": [[10.04, 14.32, 13.89], [9.52, 0.4, 0.21], [9.27, 1.23, 7.55], [7.16, 2.27, 10.72], [0.17, 8.17, 12.71], [8.0, 5.26, 11.31], [2.49, 0.42, 8.83], [12.64, 0.88, 14.29], [9.39, 7.41, 2.15], [7.6, 14.83, 4.86], [7.84, 7.49, 14.21], [9.53, 9.79, 8.09], [3.4, 7.62, 5.62], [6.34, 15.22, 13.66], [0.17, 2.78, 10.15], [12.7, 11.21, 6.78], [2.08, 10.12, 3.58]], "Te": [[1.59, 6.62, 0.74], [5.47, 11.54, 4.72], [1.2, 6.49, 8.77], [10.08, 6.74, 10.99], [5.43, 14.09, 5.9], [12.32, 6.24, 13.91], [6.56, 4.38, 9.44], [11.07, 2.39, 0.12], [14.47, 9.39, 6.65], [13.39, 9.42, 12.98], [4.31, 13.9, 14.31], [14.63, 2.32, 13.77], [1.17, 8.78, 10.49], [4.19, 8.67, 3.43], [3.4, 9.49, 7.39], [1.63, 11.62, 5.48], [2.4, 11.72, 1.58], [11.5, 1.88, 8.53], [13.95, 4.78, 2.26], [3.54, 0.77, 0.49], [14.49, 12.04, 13.07], [14.88, 5.79, 12.83], [7.26, 8.21, 5.68], [2.7, 4.61, 14.62], [2.5, 4.09, 6.59], [14.93, 2.34, 1.49], [10.49, 10.41, 5.83], [11.74, 7.48, 3.01], [8.83, 3.14, 5.95], [5.18, 12.43, 2.08], [13.46, 13.12, 5.28], [13.62, 5.58, 8.71], [11.36, 9.88, 9.84], [1.89, 4.56, 10.68], [1.17, 6.6, 5.16], [9.02, 3.14, 12.2], [6.5, 9.06, 0.19], [0.94, 13.86, 2.94], [8.69, 7.41, 8.01], [9.04, 5.76, 0.23], [11.92, 4.01, 4.05], [7.57, 11.38, 8.24], [4.87, 5.69, 6.32], [4.37, 0.0, 3.09], [4.76, 4.55, 2.87], [0.81, 14.88, 0.34], [7.17, 1.2, 0.13], [7.02, 1.79, 4.27], [6.11, 10.28, 10.31], [13.36, 2.89, 11.27], [1.62, 12.16, 9.46], [14.45, 10.83, 1.47], [10.2, 15.01, 2.46], [11.5, 0.04, 12.19], [12.45, 11.79, 3.09], [6.2, 6.39, 12.66], [5.02, 8.05, 9.18], [2.93, 2.51, 2.98], [1.92, 8.76, 14.47], [1.35, 0.78, 11.07], [4.15, 2.03, 7.88], [12.33, 12.32, 9.02], [9.66, 14.52, 6.29], [7.76, 6.32, 3.74], [13.24, 14.44, 0.52], [8.84, 9.76, 1.44], [1.62, 11.73, 12.25], [0.1, 8.64, 2.97], [8.2, 13.15, 3.03], [5.19, 1.32, 11.99], [7.93, 13.37, 12.92], [10.84, 4.6, 8.39], [5.27, 4.7, 0.14], [7.61, 0.32, 9.2], [9.37, 8.86, 12.78], [3.81, 13.73, 9.22], [15.04, 2.66, 7.68], [15.21, 1.2, 4.14], [0.54, 15.44, 7.26], [12.73, 8.27, 0.35], [12.93, 7.09, 6.44], [12.48, 1.33, 4.51], [11.42, 12.46, 14.89]]}}, "density": {"method": "The volume that VASP's r²SCAN+rVV10 gave after the learned potential's quench.", "known_error": "It was about 4% under the measured density in 32 chalcogenide glasses and films.", "g_per_cm3": 4.99}, "thermal_conductivity": {"method": "Calculated by the harmonic theory of Allen and Feldman, in r²SCAN+rVV10 without spin, by our plane-wave PAW DFT code. That relaxed the cell's atoms again at its volume, to 0.003 eV/Å, and found its force constants by perturbation theory, at 300 eV and Γ. They were interpolated to 4×4×4 wavevectors, with the long-ranged forces of the Born charges. A mode's diffusivity sums its couplings to the others by the heat flux, and we gave that sum's delta function a Gaussian's standard deviation of 0.28 meV, which is four spacings of the lower half of the modes. The modes have Bose–Einstein statistics, and the structure is frozen at every temperature. Anharmonicity, the long free paths of sound waves, any electrons' heat and a film's interfaces are left out.", "known_error": "It usually reads low, and it failed its check on changes. For about 35 chalcogenide glasses and films at room temperature, it gave a median of about 0.75 of the measured value, and 0.6 to 1.15 for eight in ten. Most bulk selenides read about 0.7, as did Ge₂Sb₂Te₅, the best-measured film, while one laboratory's films and two Te-rich glasses mostly read high. It followed the changes among bulk Ge–Ga–Se glasses, but among like tellurides it did worse than assuming none. Other temperatures are unchecked, and many such glasses soften or crystallise below 600 K.", "at_300_k_w_per_m_k": 0.113, "along_x_y_and_z_at_300_k_w_per_m_k": [0.112, 0.1, 0.126], "by_temperature_w_per_m_k": {"100 K": 0.106, "150 K": 0.11, "200 K": 0.111, "250 K": 0.112, "300 K": 0.113, "400 K": 0.113, "500 K": 0.113, "600 K": 0.114}}, "dielectric_response": {"method": "Perturbation theory in r²SCAN+rVV10 by our DFT code, on one shifted k-point, with the ions' part from the harmonic modes at Γ. One soft mode can dominate that part in a cell.", "known_error": "These weren't checked against measurements, and defect levels in a quenched cell's gap can inflate them. In 99 chalcogenide cells the electronic constant was a median 6% above that of a method in VASP, and the static one 9%. In this cell, the program warned that the k-points may be too few for this response.", "electronic_dielectric_constant": 14.7, "static_dielectric_constant": 25.5, "mean_born_charges_e": {"Si": 2.01, "Te": -0.41}}, "run_times": ["r²SCAN+rVV10 relaxation, perturbation theory with a field and Allen–Feldman sums in our DFT code (100 atoms): 3,041 s on 16 vCPUs (AMD EPYC)."]}